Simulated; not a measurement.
{"formula": "Gd4CrOS6", "space_group": "Cc", "property": "relaxed structure and formation energy", "method": {"name": "r²SCAN", "program": "dft", "known_error": "On compounds other than oxides and halides in our tests, it missed measured formation enthalpies by 0.06 eV per atom and volumes by 1.6% on average. Its competing phases and elements may have used any of our builds. Put on one zero, their energies agreed within 0.13 meV per atom in nine of ten, but about one magnetic run in fifty ended in another state."}, "notes": ["A learned potential took the relaxation's first steps, and DFT finished it. No distortion of lower symmetry was looked for, except any that an order of spins or orbitals brings, so the crystal may be unstable against one.", "The hull is built from a list of measured and predicted phases of these elements, in the same method. Most of those were relaxed by a learned potential and then loosely by DFT, which in a few left the potential's cell as it was.", "In our tests the cohesive energies of 22 transition metals missed by 0.4 eV per atom on average, and a compound carries its elements' errors in proportion.", "A label such as Gd1 counts that element's sites, in the structure's order.", "r²SCAN can choose the wrong magnetic order, or give one to a crystal that really has none.", "r²SCAN puts the magnetic metals Cr, Fe and Co too low in energy beside many of their compounds, so this crystal's energy above the hull may be too high."], "caution": "Some of these results are doubtful; see the notes after them.", "values": {"formation_energy_eV_per_atom": -2.298, "energy_above_hull_meV_per_atom": 37, "cohesive_energy_eV_per_atom": 5.64, "band_gap_eV": 0.53, "gap_is_direct": false, "least_direct_gap_eV": 0.75, "density_g_per_cm3": 6.17, "volume_Å3_per_atom": 19.96, "magnetic_order": "ferrimagnetic", "kind_of_order_is_decided_in_this_method": false, "net_moment_μB_per_formula_unit": 0.0, "dimensions_of_bonding": 3, "is_polar": true, "nearest_neighbours_Å": {"Gd–O": 2.27, "Cr–S": 2.43, "Gd–S": 2.68}, "neighbours": {"Gd1, Gd2 and Gd3": "1 O at 2.27 to 2.31 Å, 7 S at 2.78 to 3.30 Å and 1 Cr at 3.26 to 3.39 Å", "Gd4": "1 O at 2.27 Å and 6 S (3 at 2.68 to 2.76 and 3 at 3.09 to 3.20 Å) [distorted GdOS₆ pentagonal bipyramid; 2 more S at 3.74 to 3.75 Å]", "Cr": "6 S at 2.43 to 2.82 Å, 3 Gd (1 at 3.26, 1 at 3.36 and 1 at 3.39 Å) and 2 Cr at 3.29 Å [CrS₆ octahedron, uneven bonds, angles 78 to 101°]", "O": "4 Gd (2 at 2.27, 1 at 2.30 and 1 at 2.31 Å)", "S1": "5 Gd (3 at 2.71 to 2.81 and 2 at 3.21 to 3.30 Å)", "S2": "2 Cr at 2.45 and 2.82 Å and 4 Gd at 2.81 to 3.17 Å", "S3": "2 Cr at 2.43 and 2.51 Å (84° apart) and 3 Gd (1 at 2.80, 1 at 2.85 and 1 at 2.94 Å)", "S4": "6 Gd at 2.68 to 3.20 Å", "S5": "2 Cr at 2.54 and 2.63 Å and 4 Gd at 2.82 to 3.20 Å", "S6": "5 Gd at 2.76 to 3.09 Å"}, "shortest_distances_of_other_pairs_Å": {"Gd–Gd": 3.63}, "lowest_mixture_of_other_formulas": [{"formula": "Gd3CrS6", "space_group": "Pnnm", "share_of_atoms": 0.556, "formation_energy_eV_per_atom": -2.036, "structure_is_by_analogy": true}, {"formula": "Gd2S3", "space_group": "Pnma", "share_of_atoms": 0.208, "formation_energy_eV_per_atom": -2.356, "structure_is_from": "the Materials Project"}, {"formula": "Gd2O2S", "space_group": "P-3m1", "share_of_atoms": 0.208, "formation_energy_eV_per_atom": -3.422, "structure_is_from": "the Materials Project"}, {"formula": "Cr", "share_of_atoms": 0.028}], "energy_above_that_mixture_meV_per_atom": 37}, "structure": {"cell": {"a": 9.208, "b": 15.807, "c": 6.587, "beta": 92.16}, "sites": [["Gd", "4a", 0, 0.0998, 0], ["Gd", "4a", 0.0926, 0.3973, 0.4889], ["Gd", "4a", 0.2925, 0.1992, 0.4979], ["Gd", "4a", 0.299, 0.3516, 0.0267], ["Cr", "4a", 0.3006, 0.0019, 0.8339], ["O", "4a", 0.2954, 0.332, 0.3678], ["S", "4a", 0.1044, 0.2693, 0.7795], ["S", "4a", 0.1073, 0.0642, 0.6151], ["S", "4a", 0.2971, 0.1166, 0.0983], ["S", "4a", 0.2973, 0.4763, 0.7502], ["S", "4a", 0.4866, 0.0642, 0.5792], ["S", "4a", 0.4931, 0.2697, 0.7851]], "relaxed_in": "r²SCAN", "before_relaxation": {"source": "a guess, made by putting other elements into another crystal's structure, and relaxing or resizing it with learned potentials", "space_group": "P6_3mc", "cell": {"a": 9.173, "c": 6.526}, "sites": [["Gd", "2b", "1/3", "2/3", 0], ["Gd", "6c", 0.1986, 0.8014, 0.4698], ["Cr", "2a", 0, 0, 0.3094], ["O", "2b", "1/3", "2/3", 0.3454], ["S", "6c", 0.1237, 0.8763, 0.0707], ["S", "6c", 0.4678, 0.5322, 0.7479]]}}, "notes_on_the_results": {"notes": ["The crystal's relaxation began in space group P6_3mc with 24 atoms in the primitive cell, and didn't keep that symmetry.", "Through their 1 O and 7 S, Gd1 and Gd2 each share faces with 4 Gd and 1 Cr, edges with 5 Gd and 1 Cr, and corners with 7 Gd and 1 Cr. Through its 1 O and 7 S, Gd3 shares faces with 2 Gd and 1 Cr, edges with 7 Gd and 1 Cr, and corners with 7 Gd and 1 Cr. Through its 1 O and 6 S, Gd4 shares faces with 4 Gd, edges with 5 Gd, and corners with 5 Gd and 4 Cr. Through its 6 S, Cr shares faces with 3 Gd and 2 Cr, edges with 3 Gd, and corners with 7 Gd.", "The formation energy is relative to ferromagnetic hcp Gd, antiferromagnetic bcc Cr, O₂ molecules and orthorhombic S₈.", "Another structure of this formula, one built by analogy with a form of La₄MnOS₆, in space group P6_3mc, lies 14 meV per atom above the crystal.", "The magnetic order is undecided, since the lowest states are too close to rank with confidence. Its opposed Gd and Cr moments are equal, as in an antiferromagnet, and it counts as ferrimagnetic only because no symmetry relates their sites.", "The band gap is indirect, from the zone-boundary point k = (0, 0, 0.5) to Γ. Both edges of the gap belong to the spin of the positive moments. The least direct gap within one spin lies at the zone-boundary point k = (0.5, 0.5, 0). Here k is in the reciprocal axes of the conventional cell.", "Without a U, the gap in r²SCAN of a compound with moments on an open d shell can be several times too narrow."]}, "run_times": {"relaxation_and_ground_state": ["The learned potential PET-OMat, first guess at the structure, which DFT may not use (24 atoms): 6 s on 4 vCPUs (AMD EPYC).", "r²SCAN single point (24 atoms, 36 k-points, spin-polarised): 49 s on 4 vCPUs (Intel Xeon).", "r²SCAN single point, 90 runs (spin-polarised): from 15 s to 5.3 min (both of those: 24 atoms, 150 k-points, light settings) on 16 vCPUs, summing to 2.8 h.", "r²SCAN relaxation, 6 runs (spin-polarised): from 58 s (24 atoms, 96 k-points, 6 steps) to 12 min (24 atoms, 96 k-points, 10 steps) on 16 vCPUs (Intel Xeon), summing to 33 min.", "r²SCAN single point with band energies, 2 runs (24 atoms, 96 k-points, spin-polarised): 3.9 min (bands at 43 k-points) and 5.0 min (bands at 154 k-points) on 16 vCPUs (Intel Xeon).", "Together these used 56 vCPU-hours."]}}